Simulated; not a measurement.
{"formula": "InP", "space_group": "F-43m", "property": "sound speeds, the Debye temperature, and rough estimates of the thermal conductivity", "method": {"name": "Christoffel's equation for sound, starting from the crystal as relaxed in revPBE", "program": "dft", "run_in": "revPBE", "by_quantity": ["Debye temperature, longitudinal speed of sound, transverse speed of sound: revPBE, from the elastic constants"], "in_general": "The elastic constants, from strained cells in the ground state's own method, give the speeds and the Debye temperature. Cahill's model gives the conductivity of a glass, and Slack's formula a rough one for the crystal, with no scattering calculated and the anharmonicity guessed from Poisson's ratio. In our test on 51 measured crystals, with r²SCAN's elastic constants, Slack's was typically off by a factor of 2.6, either way. The ground state's own program gives the stresses. Our own scripts fit the elastic constants to them, and apply the published formulas."}, "values": {"longitudinal_sound_speed_of_a_polycrystal_in_km/s": 4.64, "shear_sound_speed_of_a_polycrystal_in_km/s": 2.62, "Debye_mean_of_the_sound_speeds_in_km/s": 2.89, "highest_sound_speed_in_any_direction_in_km/s": 4.94, "lowest_sound_speed_in_any_direction_in_km/s": 2.13, "acoustic_impedance_of_a_polycrystal_in_MRayl": 20.8, "Debye_temperature_from_the_elastic_constants_in_K": 287, "least_lattice_thermal_conductivity_at_300_K_by_Cahill's_model_in_W/(m_K)": 0.57, "lattice_thermal_conductivity_at_300_K_by_Slack's_formula_in_W/(m_K)": 13.7}, "structure": {"cell": {"a": 6.001}, "sites": [["In", "4a", 0, 0, 0], ["P", "4c", 0.25, 0.25, 0.25]], "relaxed_in": "revPBE", "starting_structure": "a measured one from the Crystallography Open Database"}, "notes_on_the_results": {"notes": ["Sound, from the elastic constants by the DFT code's revPBE: in a polycrystal 4.64 km/s lengthwise and 2.62 in shear, from a bulk modulus of 55.6 GPa, a shear modulus of 30.7 GPa and a density of 4.48 g/cm³. Its acoustic impedance is 20.8 MRayl.", "The three waves' speeds in km/s are 4.30, 3.00 and 3.00 along a. Over all directions they range from 2.13 to 4.94.", "Debye temperature: 287 K, from a mean speed of 2.89 km/s, which is over the single crystal's directions and weights the slowest waves most.", "Cahill's model gives 0.57 W/(m K) at 300 K for the conductivity that its lattice would have as a glass, which is roughly the least that it could have.", "Slack's formula gives 14 W/(m K) at 300 K, for 2 atoms in the primitive cell and a Grüneisen parameter of 1.58, which is only guessed from Poisson's ratio, 0.27. No scattering of phonons was calculated."]}, "run_times": {"this_calculation": ["revPBE relaxation in a fixed cell for the elastic constants, 2 runs (2 atoms, 19×19×19 k-mesh, 3 steps): 11 s each on 16 vCPUs (Intel Xeon)."]}}